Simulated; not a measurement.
{"material": "amorphous Zn₇₉In₁₂Ga₉ oxide", "family": "amorphous oxide semiconductors", "design": {"base": "Zn", "second": "Ga", "second_percent": 9, "third": "In", "third_percent": 12, "fourth": null, "fourth_percent": 0}, "nominal_atomic_percent": {"Ga": 4.28, "In": 5.7, "O": 52.49, "Zn": 37.53}, "method": "One cell of this glass, which learned potentials quenched from the melt and DFT then relaxed. One cell's values scatter about the glass's. Springs kept the hot anions from pairing. So fast a quench leaves more disorder than a real glass has, and the composition may really crystallise or unmix. VASP then calculated the cells in r²SCAN+rVV10 at one k-point, without spin. A cell counts as relaxed if no force is over 0.15 eV/Å. A learned potential proposes how the ions follow a strain or a field, and directions in which it slides are pinned. That can leave one cell's modulus a fifth too high. The moduli are Voigt's averages, an upper bound. Neighbours are counted within 1.32 times the cation's usual distance to its three nearest anions, and their means are over the cations. The mean bond length averages each kind of bond's median. The formation energy is from the elements' crystals and molecules, whose runs had their own cutoff and k-meshes, with no correction. The electrons' responses are plain r²SCAN's. ε∞ is from our DFT code, by perturbation theory on a 3×3×3 mesh, with the cells as VASP had relaxed them. The ions' part of κ is VASP's, with Born charges from a finite field at one k-point. The spectrum is VASP's, of independent electrons on a 3×3×3 mesh, with the empty bands raised by HSE06's shift. Tauc's line is fitted where α is 30,000 to 200,000 per cm, and no gap is given where it ends well below the cells' lowest transitions. The index is at 633 nm, from our DFT code's ε∞, with that spectrum's dispersion.", "check_against_measurements": {"summary": "Against measurements on dense films and bulk glasses of oxides and oxynitrides, this method's mean error, and its root-mean-square error in a change, were: density 1% low and 5% (45 cases); Young's modulus 18% low and 21% (29 cases); index 1% high and 3% (34 cases); dielectric constant κ 3% low and 37% (76 cases); Tauc gap 13% low and 23% (31 cases, and 1 with no value). Over amorphous materials of all sorts, they were 1% high and 2% for 50 bond lengths, and 1% high and 13% for 53 coordination numbers. No formation energy or thermal conductivity was compared. Those cases had ε∞ from VASP's finite field at one k-point, so the index and κ with our DFT code's ε∞ haven't been compared with measurements.", "properties": {"density": {"bar": "met", "least_change_taken_as_resolved": "12%"}, "Young's modulus": {"bar": "missed, with an error in a change of 21% (23% among films), against a bar of 11% and 64% for predicting no change", "least_change_taken_as_resolved": "26%"}, "refractive index": {"bar": "missed, with an error in a change of 4.1% among films, against a bar of 3.5% and 19% for predicting no change", "least_change_taken_as_resolved": "7%"}, "dielectric constant κ": {"bar": "missed, with an error in a change of 37% (45% among films), against a bar of 15% and 90% for predicting no change", "least_change_taken_as_resolved": "57%"}, "mean bond length": {"bar": "missed, with an error in a change of 2.7% among films, against a bar of 2% and 22% for predicting no change", "least_change_taken_as_resolved": "4%"}, "mean coordination number": {"bar": "missed, with an error in a change of 13% (15% among films), against a bar of 10% and 69% for predicting no change", "least_change_taken_as_resolved": "17%"}}}, "atoms_in_the_cell": {"Ga": 4, "In": 6, "O": 53, "Zn": 38}, "density_g_per_cm3": 5.788, "youngs_modulus_gpa": 95.299, "mean_coordination": 4.375, "mean_bond_length_angstrom": 2.001, "formation_energy_ev_per_atom": -1.628, "static_dielectric_constant": 13.694, "refractive_index": 2.136, "bulk_modulus_gpa": 103.363, "shear_modulus_gpa": 35.392, "electronic_dielectric_constant": 4.269, "hse06_gap_between_levels_at_gamma_ev": 2.474, "failures": [], "structure_from_the_learned_potential": {"cubic_cell_side_angstrom": 10.748, "positions_angstrom": {"Ga": [[6.435, 3.138, 2.576], [6.585, 0.391, 7.09], [8.423, 2.818, 7.757], [4.798, 6.669, 9.522]], "In": [[7.439, 8.716, 4.653], [6.312, 1.187, 10.387], [7.074, 8.819, 9.576], [1.747, 6.03, 3.016], [0.978, 2.433, 6.766], [9.593, 3.072, 3.823]], "O": [[5.926, 7.42, 8.198], [5.42, 2.782, 9.332], [8.133, 1.303, 6.739], [0.119, 0.819, 10.355], [6.067, 10.533, 8.785], [10.353, 9.479, 2.221], [7.151, 2.608, 0.96], [2.882, 0.648, 9.662], [4.234, 10.606, 3.715], [10.053, 3.625, 7.371], [7.442, 10.104, 3.022], [6.352, 5.006, 2.623], [6.264, 9.682, 6.037], [7.63, 2.337, 3.679], [0.782, 4.128, 3.392], [0.054, 6.567, 1.652], [9.178, 6.426, 7.227], [2.978, 5.706, 1.222], [0.873, 3.57, 0.109], [5.429, 7.87, 2.544], [0.291, 6.233, 9.647], [10.566, 1.704, 5.049], [1.004, 8.206, 7.304], [0.488, 7.016, 4.515], [2.608, 2.097, 5.338], [3.083, 6.153, 9.037], [6.542, 6.795, 5.461], [7.254, 4.268, 7.732], [9.349, 9.23, 5.495], [8.819, 9.373, 8.53], [4.615, 2.877, 2.606], [7.983, 7.609, 0.343], [1.75, 8.926, 10.338], [1.521, 9.945, 4.719], [3.567, 7.791, 5.64], [8.434, 2.007, 9.408], [2.418, 2.881, 8.216], [3.608, 10.333, 7.021], [1.849, 1.271, 2.236], [7.862, 10.487, 0.326], [9.064, 4.964, 4.518], [2.392, 8.084, 2.526], [4.357, 4.672, 6.495], [8.725, 4.675, 10.28], [9.82, 2.043, 1.916], [3.546, 5.359, 3.914], [5.717, 5.628, 10.704], [0.494, 0.429, 7.453], [8.162, 7.386, 3.154], [5.273, 1.671, 6.718], [4.899, 0.169, 0.957], [1.507, 5.017, 6.282], [4.701, 8.26, 10.493]], "Zn": [[9.756, 8.283, 7.264], [4.159, 0.745, 5.41], [4.685, 6.227, 5.266], [1.71, 5.3, 10.59], [8.079, 0.999, 2.174], [9.78, 6.383, 3.291], [5.602, 9.797, 2.436], [1.803, 9.882, 6.638], [9.428, 2.935, 0.144], [9.667, 0.277, 6.15], [6.77, 4.106, 10.104], [9.77, 5.166, 8.649], [3.914, 1.326, 8.184], [1.59, 7.522, 9.005], [3.17, 8.996, 4.066], [2.849, 4.723, 7.761], [0.909, 8.36, 1.244], [6.595, 6.699, 1.467], [3.704, 9.888, 10.472], [4.792, 8.737, 6.919], [7.311, 5.716, 4.096], [3.039, 3.92, 5.056], [3.897, 7.534, 1.433], [7.223, 6.175, 7.197], [10.316, 5.339, 5.994], [9.181, 0.194, 9.581], [1.16, 10.41, 9.183], [1.829, 6.964, 6.011], [1.126, 3.047, 1.912], [8.473, 8.988, 1.702], [9.488, 6.345, 0.228], [1.717, 2.162, 9.937], [4.353, 4.747, 2.164], [10.745, 8.927, 4.113], [5.498, 3.475, 7.462], [3.807, 1.18, 2.236], [1.471, 1.029, 4.125], [0.213, 0.408, 1.481]]}}, "structure_relaxed_by_dft": {"cubic_cell_side_angstrom": 10.725, "positions_angstrom": {"Ga": [[6.402, 3.115, 2.607], [6.574, 0.379, 7.066], [8.405, 2.808, 7.736], [4.784, 6.638, 9.52]], "In": [[7.415, 8.682, 4.645], [6.296, 1.188, 10.365], [7.028, 8.797, 9.578], [1.75, 6.023, 3.004], [0.987, 2.437, 6.741], [9.567, 3.046, 3.822]], "O": [[5.913, 7.398, 8.192], [5.378, 2.765, 9.302], [8.127, 1.29, 6.719], [0.099, 0.834, 10.323], [6.046, 10.511, 8.769], [10.325, 9.464, 2.209], [7.11, 2.595, 0.977], [2.877, 0.661, 9.657], [4.231, 10.59, 3.708], [10.04, 3.611, 7.358], [7.432, 10.077, 3.035], [6.346, 4.988, 2.63], [6.242, 9.643, 6.024], [7.605, 2.313, 3.709], [0.786, 4.124, 3.396], [0.062, 6.552, 1.647], [9.163, 6.407, 7.209], [2.966, 5.714, 1.203], [0.862, 3.573, 0.103], [5.424, 7.855, 2.571], [0.279, 6.239, 9.616], [10.553, 1.691, 5.038], [1.004, 8.2, 7.285], [0.486, 6.994, 4.501], [2.611, 2.094, 5.319], [3.068, 6.143, 9.009], [6.534, 6.788, 5.459], [7.236, 4.265, 7.739], [9.321, 9.195, 5.48], [8.784, 9.329, 8.531], [4.572, 2.883, 2.625], [7.953, 7.581, 0.339], [1.754, 8.919, 10.312], [1.512, 9.924, 4.696], [3.554, 7.787, 5.636], [8.383, 1.998, 9.395], [2.423, 2.878, 8.193], [3.604, 10.322, 7.041], [1.845, 1.265, 2.208], [7.833, 10.457, 0.335], [9.044, 4.934, 4.505], [2.39, 8.078, 2.516], [4.355, 4.672, 6.452], [8.713, 4.66, 10.27], [9.793, 2.045, 1.918], [3.55, 5.365, 3.879], [5.683, 5.589, 10.72], [0.5, 0.432, 7.438], [8.146, 7.358, 3.143], [5.281, 1.677, 6.684], [4.898, 0.167, 0.952], [1.505, 4.995, 6.258], [4.719, 8.253, 10.474]], "Zn": [[9.736, 8.265, 7.258], [4.156, 0.742, 5.406], [4.68, 6.237, 5.224], [1.702, 5.299, 10.552], [8.054, 0.986, 2.168], [9.754, 6.345, 3.279], [5.597, 9.786, 2.432], [1.809, 9.869, 6.609], [9.422, 2.916, 0.137], [9.658, 0.26, 6.135], [6.764, 4.097, 10.086], [9.759, 5.138, 8.628], [3.934, 1.36, 8.194], [1.589, 7.517, 8.978], [3.168, 8.983, 4.055], [2.849, 4.719, 7.723], [0.904, 8.348, 1.234], [6.602, 6.678, 1.499], [3.684, 9.868, 10.453], [4.773, 8.715, 6.935], [7.293, 5.678, 4.118], [3.064, 3.902, 5.001], [3.902, 7.536, 1.432], [7.21, 6.17, 7.196], [10.301, 5.344, 5.968], [9.153, 0.185, 9.556], [1.165, 10.406, 9.156], [1.827, 6.95, 5.999], [1.127, 3.051, 1.907], [8.452, 8.959, 1.704], [9.471, 6.345, 0.22], [1.71, 2.168, 9.911], [4.358, 4.751, 2.111], [10.713, 8.904, 4.097], [5.486, 3.479, 7.42], [3.795, 1.177, 2.219], [1.477, 1.029, 4.1], [0.21, 0.411, 1.466]]}}, "run_times": ["r²SCAN response to a field in our DFT code, 4 runs (99 to 101 atoms): 27 to 30 s each on one H100."]}